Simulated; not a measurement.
{"material": "amorphous SiO₂/largely crystalline HfO₂ with an oxide layer of 75% W and 25% Y", "family": "dipole layers between amorphous silica and largely crystalline hafnia", "design": {"dopant": "Y", "codopant": "W", "share": 75}, "added_cations_1e14_per_cm2": {"W": 5.44, "Y": 1.81}, "method": "Learned potentials made this structure. NEP89 quenched the two films, and PET-MAD relaxed them, and then, with every mass set to 25 u, melted the middle of the stack at 5000 K, held it at 3200 K for 4.5 ps, cooled it to 1400 K in 9 ps and then to 100 K, and relaxed it. r²SCAN at 500 eV (PAW, Γ point, dipole correction) then relaxed it for up to 12 steps, towards 0.12 eV/Å. Atoms tagged 0 stayed where the potentials put them, and those tagged 2 moved as one body. The undoped stacks' and crystalline oxides' values were calculated beforehand in the DFT code, with the same PAW files. A threshold shift is the vacuum step of a blank, which is the same stack with a layer of HfO₂, less this stack's.", "check_against_measurements": "This method missed its check: for six elements, differences between mean shifts were 0.32 V off, where 0.25 was allowed and predicting no change gives 0.44. That supports a large change's direction, and not its size. The other quantities are unchecked. No measured shift was compared for W. Measured with Y alone, in other stacks: −0.14 V for 0.1 nm of its oxide, and −0.22 V for 0.7 nm (Zheng et al., IEEE Transactions on Electron Devices, 2022).", "limits": "There is no silicon channel, gate metal or fixed charge, and the layer was put at the interface by hand. The potentials have no explicit long-range electrostatics. PET-MAD's energies favour large dipoles more than r²SCAN's do, so it probably exaggerates differences between layers. The slab's free faces can set its gap. The melt's height is fixed by an assumed volume for each oxide, which the added thickness mostly repeats.", "note": "This is one small glass. Its step scatters from glass to glass by 0.6 to 1.2 V, depending on the layer, so only the mean of many is a prediction. A state's shares are as the DFT code divides it among the atoms, and another division would give other shares.", "zero_of_the_shifts": "The blank only adds HfO₂ to HfO₂, which should shift nothing, yet its vacuum step lies 0.26 ± 0.05 V from that of the stack with no layer, for an unknown cause. So the zero of these shifts is unsure by about that much, and those from the blank were mostly more negative than the measured ones. This layer's mean shift is negative from the blank and positive from the stack with no layer, so the calculation doesn't show which way it moves a threshold.", "threshold_shift_of_all_cells_V": {"mean": -0.235, "standard_error": 0.076, "cells": 127, "mean_from_the_stack_with_no_layer": 0.027}, "r2SCAN": {"vacuum_step_hafnia_less_silica_eV": -2.304, "slab_gap_eV": 3.011, "highest_filled_state_shares": {"O": 0.95, "Si": 0.04, "Hf": 0.0, "W": 0.0, "Y": 0.01}, "lowest_empty_state_shares": {"O": 0.41, "Si": 0.0, "Hf": 0.07, "W": 0.51, "Y": 0.0}, "threshold_shift_V": 0.876, "largest_force_left_eV_per_angstrom": 0.085, "dopants": {"W": {"effective_coordination_number": 4.32, "oxygen_bond_angstrom": 1.818, "share_of_its_oxygens_on_Si": 0.04, "share_of_its_oxygens_on_Hf": 0.62}, "Y": {"effective_coordination_number": 4.95, "oxygen_bond_angstrom": 2.227, "share_of_its_oxygens_on_Si": 0.27, "share_of_its_oxygens_on_Hf": 0.18}}, "Si_O_Si_bridges": 46, "oxygens_on_one_Si": 4, "O_O_bonds": 0}, "structure_from_the_learned_potentials": {"cell_angstrom": [10.5, 10.5, 30.0], "elements": "O Si Si Si O O O Si O O O Si Si O Si O Si Si Si O Si O O Si O O O Si Si O O O O O Si O O Si O O Si O O O O Si O O Si O O O O Si O Si O O O Si Si O O Si O O O O O O O O O O O O O O O Hf O O O Hf O O O Hf O O Hf O Hf O O O O Hf O O O Hf O O Hf O O Hf Hf Hf O O O Hf O Hf O O O O O Hf Hf Hf Hf O O O Hf Hf O O Hf O O O Hf Hf Hf O Hf O O O O O O W O W O O O O O W W O O Y Y O O O O W O O O O W O O", "tags": "00111100000110111001000110100110001110100111110011010100111110001101111012212111111212121221211121122221122121122121221212122111122212221121222111111111111111111111111111111", "positions_angstrom": [[3.377, 3.662, 5.698], [4.443, 4.417, 6.682], [6.993, 6.354, 8.882], [1.686, 0.645, 10.852], [7.849, 6.939, 12.64], [10.031, 2.982, 12.119], [4.053, 10.207, 8.146], [3.452, 9.07, 7.144], [10.32, 10.194, 5.511], [0.429, 7.787, 6.795], [9.6, 4.135, 7.009], [3.62, 7.152, 11.026], [4.23, 10.132, 9.804], [0.727, 4.237, 5.054], [6.092, 1.857, 10.949], [1.308, 9.616, 11.068], [0.789, 8.119, 10.916], [1.226, 7.245, 8.143], [0.24, 4.218, 8.128], [6.488, 2.346, 12.492], [5.361, 7.169, 6.626], [0.87, 9.965, 7.966], [9.397, 2.346, 5.021], [8.292, 7.848, 11.349], [0.718, 1.388, 9.769], [4.699, 8.564, 6.239], [3.146, 0.717, 10.295], [9.644, 3.925, 5.422], [10.428, 0.563, 8.641], [2.005, 7.154, 11.335], [9.197, 10.321, 9.372], [4.219, 6.012, 6.559], [7.773, 5.666, 7.654], [6.551, 6.678, 5.634], [7.019, 3.904, 12.699], [1.957, 9.943, 15.069], [10.078, 4.013, 9.632], [0.819, 9.331, 6.466], [10.057, 1.945, 16.726], [2.749, 7.837, 7.981], [1.814, 3.294, 5.901], [7.951, 7.067, 9.96], [7.602, 1.526, 10.385], [9.459, 0.476, 11.985], [5.098, 3.043, 10.405], [10.449, 1.553, 12.661], [6.019, 4.172, 6.289], [0.948, 5.666, 8.239], [8.432, 0.181, 10.759], [5.485, 0.383, 10.526], [9.992, 1.498, 7.388], [9.874, 8.05, 11.67], [1.41, 1.772, 5.49], [4.749, 4.461, 9.647], [2.364, 9.515, 6.015], [7.235, 5.285, 6.144], [4.398, 7.181, 12.391], [5.799, 4.793, 13.107], [0.43, 7.822, 9.393], [9.515, 4.155, 11.16], [8.998, 5.943, 13.282], [4.112, 3.984, 8.206], [5.928, 7.349, 8.154], [10.37, 1.303, 5.807], [6.195, 5.144, 9.543], [1.509, 1.375, 12.266], [1.483, 3.366, 7.499], [7.644, 9.33, 11.23], [4.04, 8.572, 10.25], [9.964, 5.473, 12.036], [3.829, 5.681, 10.254], [8.346, 4.826, 5.028], [5.294, 8.426, 15.052], [3.372, 5.292, 23.162], [10.371, 0.041, 23.159], [7.483, 9.621, 20.229], [6.871, 7.819, 22.972], [10.182, 1.199, 19.26], [1.55, 1.251, 21.242], [3.476, 7.664, 20.807], [6.893, 6.416, 19.201], [3.481, 3.873, 19.481], [5.907, 4.222, 20.35], [10.372, 3.818, 24.548], [1.934, 8.768, 20.143], [8.62, 2.524, 24.919], [8.576, 1.421, 21.267], [1.622, 1.155, 23.441], [5.193, 6.389, 16.989], [5.121, 7.777, 24.927], [3.372, 3.816, 24.544], [9.153, 8.874, 18.134], [5.124, 1.154, 23.442], [1.335, 10.415, 17.482], [1.703, 6.508, 21.338], [6.293, 9.179, 17.94], [3.37, 2.565, 22.958], [9.571, 7.553, 16.343], [6.156, 1.654, 19.231], [1.626, 4.964, 24.978], [3.372, 0.038, 23.156], [8.622, 6.41, 23.459], [1.621, 2.524, 24.912], [2.043, 4.654, 17.432], [1.67, 5.035, 19.503], [8.622, 10.221, 24.976], [10.373, 5.294, 23.166], [6.764, 7.739, 20.735], [10.371, 9.074, 24.554], [1.389, 0.065, 19.52], [5.179, 6.645, 21.372], [5.122, 2.523, 24.914], [10.364, 2.569, 22.96], [8.749, 5.233, 19.197], [5.122, 4.963, 24.977], [0.062, 7.718, 20.858], [10.363, 7.821, 22.973], [8.619, 7.778, 24.934], [9.85, 9.725, 15.793], [6.87, 2.567, 22.959], [5.318, 1.011, 17.002], [8.621, 1.157, 23.444], [6.875, 2.635, 20.891], [5.124, 6.406, 23.455], [6.873, 3.816, 24.547], [9.173, 5.778, 17.2], [4.927, 8.977, 20.242], [1.542, 3.743, 21.048], [5.004, 0.018, 18.822], [3.372, 9.072, 24.551], [6.874, 5.292, 23.164], [1.623, 10.219, 24.972], [10.213, 2.702, 20.752], [5.121, 10.219, 24.973], [1.619, 7.778, 24.926], [8.624, 4.965, 24.979], [5.042, 5.155, 18.87], [3.268, 2.447, 20.835], [6.872, 9.072, 24.553], [8.585, 3.963, 20.835], [1.622, 6.407, 23.456], [6.873, 0.039, 23.159], [3.37, 7.817, 22.97], [8.638, 6.912, 21.185], [5.064, 1.601, 21.406], [7.889, 4.169, 11.314], [3.37, 4.489, 14.841], [8.772, 10.288, 19.132], [2.933, 7.363, 15.223], [2.084, 3.826, 15.84], [10.154, 9.601, 20.419], [7.978, 0.837, 17.928], [10.431, 1.389, 14.254], [8.235, 4.517, 13.839], [2.108, 2.037, 15.906], [5.911, 8.001, 16.63], [2.426, 8.669, 16.247], [3.419, 6.391, 19.264], [9.691, 6.638, 14.565], [4.678, 6.232, 14.154], [9.038, 3.875, 16.05], [3.263, 0.92, 19.364], [7.832, 3.638, 18.114], [0.009, 6.415, 19.379], [1.017, 7.799, 16.97], [0.426, 0.643, 15.92], [0.529, 4.191, 15.092], [10.451, 3.936, 19.099], [5.292, 3.718, 17.416], [7.569, 7.646, 16.106], [6.495, 2.363, 17.323], [3.828, 9.035, 17.376], [7.298, 2.535, 15.747]]}, "structure_after_r2SCAN": {"cell_angstrom": [10.5, 10.5, 30.0], "elements": "O Si Si Si O O O Si O O O Si Si O Si O Si Si Si O Si O O Si O O O Si Si O O O O O Si O O Si O O Si O O O O Si O O Si O O O O Si O Si O O O Si Si O O Si O O O O O O O O O O O O O O O Hf O O O Hf O O O Hf O O Hf O Hf O O O O Hf O O O Hf O O Hf O O Hf Hf Hf O O O Hf O Hf O O O O O Hf Hf Hf Hf O O O Hf Hf O O Hf O O O Hf Hf Hf O Hf O O O O O O W O W O O O O O W W O O Y Y O O O O W O O O O W O O", "tags": "00111100000110111001000110100110001110100111110011010100111110001101111012212111111212121221211121122221122121122121221212122111122212221121222111111111111111111111111111111", "positions_angstrom": [[3.377, 3.662, 5.698], [4.443, 4.417, 6.682], [6.983, 6.344, 8.871], [1.646, 0.621, 10.879], [7.771, 6.903, 12.603], [9.921, 2.922, 12.119], [4.053, 10.207, 8.146], [3.452, 9.07, 7.144], [10.32, 10.194, 5.511], [0.429, 7.787, 6.795], [9.6, 4.135, 7.009], [3.568, 7.129, 11.015], [4.186, 10.109, 9.804], [0.727, 4.237, 5.054], [6.05, 1.82, 10.919], [1.266, 9.594, 11.102], [0.747, 8.102, 10.912], [1.226, 7.245, 8.143], [0.24, 4.218, 8.128], [6.435, 2.289, 12.466], [5.361, 7.169, 6.626], [0.87, 9.965, 7.966], [9.397, 2.346, 5.021], [8.257, 7.815, 11.331], [0.692, 1.374, 9.792], [4.699, 8.564, 6.239], [3.103, 0.687, 10.313], [9.644, 3.925, 5.422], [10.428, 0.563, 8.641], [1.953, 7.119, 11.316], [9.177, 10.305, 9.324], [4.219, 6.012, 6.559], [7.773, 5.666, 7.654], [6.551, 6.678, 5.634], [6.898, 3.866, 12.641], [1.621, 9.709, 15.06], [10.053, 4.0, 9.633], [0.819, 9.331, 6.466], [9.675, 1.702, 16.678], [2.749, 7.837, 7.981], [1.814, 3.294, 5.901], [7.963, 7.027, 9.944], [7.546, 1.487, 10.33], [9.394, 0.42, 11.916], [5.085, 3.032, 10.39], [10.35, 1.488, 12.639], [6.019, 4.172, 6.289], [0.948, 5.666, 8.239], [8.375, 0.138, 10.69], [5.436, 0.35, 10.538], [9.992, 1.498, 7.388], [9.835, 8.004, 11.67], [1.41, 1.772, 5.49], [4.731, 4.458, 9.644], [2.364, 9.515, 6.015], [7.235, 5.285, 6.144], [4.299, 7.128, 12.408], [5.64, 4.711, 13.052], [0.411, 7.83, 9.38], [9.442, 4.105, 11.145], [8.864, 5.867, 13.261], [4.112, 3.984, 8.206], [5.928, 7.349, 8.154], [10.37, 1.303, 5.807], [6.165, 5.156, 9.543], [1.427, 1.351, 12.292], [1.483, 3.366, 7.499], [7.596, 9.287, 11.171], [3.996, 8.555, 10.263], [9.872, 5.405, 12.056], [3.789, 5.657, 10.255], [8.346, 4.826, 5.028], [4.906, 8.191, 15.058], [2.952, 4.976, 23.107], [9.95, -0.275, 23.104], [7.057, 9.338, 20.186], [6.45, 7.503, 22.917], [9.804, 0.928, 19.221], [1.152, 0.95, 21.201], [3.069, 7.373, 20.754], [6.486, 6.129, 19.162], [3.064, 3.592, 19.44], [5.472, 3.926, 20.305], [9.952, 3.502, 24.493], [1.513, 8.485, 20.146], [8.2, 2.208, 24.864], [8.159, 1.109, 21.182], [1.201, 0.839, 23.387], [4.864, 6.108, 16.938], [4.7, 7.461, 24.872], [2.952, 3.501, 24.49], [8.74, 8.657, 18.086], [4.703, 0.838, 23.387], [0.956, 10.18, 17.452], [1.285, 6.198, 21.28], [5.928, 8.893, 17.912], [2.95, 2.25, 22.904], [9.236, 7.337, 16.348], [5.724, 1.399, 19.181], [1.205, 4.648, 24.924], [2.951, -0.277, 23.101], [8.201, 6.094, 23.404], [1.2, 2.208, 24.858], [1.696, 4.456, 17.397], [1.269, 4.756, 19.463], [8.201, 9.905, 24.921], [9.952, 4.978, 23.111], [6.348, 7.449, 20.69], [9.95, 8.758, 24.5], [0.995, -0.228, 19.479], [4.764, 6.345, 21.321], [4.701, 2.207, 24.859], [9.944, 2.254, 22.906], [8.342, 4.962, 19.132], [4.702, 4.647, 24.922], [-0.35, 7.432, 20.808], [9.942, 7.505, 22.918], [8.198, 7.462, 24.879], [9.49, 9.528, 15.731], [6.45, 2.251, 22.904], [4.969, 0.718, 16.944], [8.2, 0.841, 23.39], [6.455, 2.351, 20.836], [4.703, 6.09, 23.4], [6.452, 3.5, 24.492], [8.796, 5.536, 17.146], [4.519, 8.679, 20.2], [1.133, 3.437, 20.997], [4.617, -0.27, 18.78], [2.951, 8.756, 24.496], [6.453, 4.976, 23.109], [1.202, 9.904, 24.918], [9.811, 2.422, 20.692], [4.7, 9.903, 24.919], [1.198, 7.462, 24.871], [8.203, 4.649, 24.925], [4.629, 4.87, 18.81], [2.87, 2.146, 20.774], [6.451, 8.756, 24.498], [8.167, 3.66, 20.764], [1.201, 6.091, 23.401], [6.452, -0.277, 23.104], [2.949, 7.501, 22.916], [8.222, 6.619, 21.147], [4.652, 1.274, 21.357], [7.807, 4.133, 11.282], [3.038, 4.242, 14.776], [8.357, 10.049, 19.117], [2.567, 7.109, 15.191], [1.75, 3.613, 15.81], [9.735, 9.317, 20.368], [7.571, 0.614, 17.921], [10.236, 1.224, 14.218], [8.062, 4.454, 13.805], [1.785, 1.836, 15.96], [5.591, 7.723, 16.587], [2.078, 8.42, 16.22], [3.019, 6.115, 19.215], [9.531, 6.543, 14.562], [4.32, 5.992, 14.091], [8.68, 3.632, 16.005], [2.866, 0.623, 19.325], [7.435, 3.398, 18.047], [-0.406, 6.155, 19.323], [0.665, 7.587, 16.987], [0.087, 0.418, 15.889], [0.19, 3.974, 15.072], [10.053, 3.668, 19.051], [4.872, 3.423, 17.37], [7.235, 7.389, 16.01], [6.106, 2.092, 17.261], [3.446, 8.798, 17.38], [6.908, 2.32, 15.689]]}, "run_times": ["melt and quench of 2 cells with the learned potential PET-MAD, 64 runs (173 atoms): 2,105 to 6,368 s each on 4 vCPUs (AMD EPYC, Intel Xeon).", "r²SCAN relaxation, 128 runs (173 atoms): 142 to 796 s each on 16 vCPUs (AMD EPYC, Intel Xeon).", "HSE06 single point, 4 runs (173 atoms): 520 to 941 s each on 16 vCPUs (AMD EPYC, Intel Xeon)."]}